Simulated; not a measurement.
{"formula": "LaPd2Au3", "space_group": "P6/mmm", "property": "band gap", "method": {"name": "HSE06, without phonons or spin–orbit coupling", "program": "dft", "known_error": "In our tests HSE06 closed several narrow gaps, of up to 0.3 eV, and an optical one of 0.75 eV. A zero can also be false where the real crystal has a lower symmetry."}, "caution": "The crystal's structure or ground state is in some doubt; see the notes after the results.", "structure": {"cell": {"a": 5.484, "c": 4.579}, "sites": [["La", "1a", 0, 0, 0], ["Pd", "2c", "1/3", "2/3", 0], ["Au", "3g", 0.5, 0, 0.5]], "relaxed_in": "r²SCAN", "starting_structure": "a calculated one from the Open Quantum Materials Database"}, "values": {"band_gap_eV": 0.0, "band_gap_with_spin_orbit_eV": null}, "ground_state": {"method": "r²SCAN", "program": "dft", "energy_above_hull_meV_per_atom": 55, "band_gap_eV": 0.0, "band_gap_with_spin_orbit_eV": 0.0, "magnetic_order": "none"}, "notes_on_the_results": {"notes": ["HSE06 with spin–orbit coupling wasn't run, since so plain a metal would have no gap with it either.", "The remaining notes are on the crystal's structure and ground state.", "The crystal lies 55 meV per atom above another structure of this formula, one built by analogy with a form of CePt₂Au₃, in space group Imm2."]}, "run_times": {"this_property": ["HSE06 single point with band energies (6 atoms, 150 k-points, bands at 9 k-points): 92 s on 16 vCPUs (AMD EPYC)."]}}